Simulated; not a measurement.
{"series": "on amorphous SiO₂ with 4.1 OH per nm²: first a precursor of Si binds at O–H and loses Cl as HCl; and in this step the grafted group loses Cl as HCl to another O–H", "what_changes": "the rest of the precursor", "about": "These values are gathered from the members' own records, and the series may have further members that aren't given here. A pair of members is compared in the methods that have both. The methods disagree on it if two put it in opposite orders, each by more than any stated margin, and it's otherwise too close to tell if one is within that margin. Signs are counted likewise. A percentage is null where the mean size is within the margin. Agreement between methods doesn't show that they're right.", "quantities": [{"quantity": "the barrier from the lowest earlier minimum on the surface to the saddle, in eV", "methods_and_checks": ["Plane-wave PAW DFT on slabs in the DFT code, with no zero-point terms. A learned potential proposed the structures, r²SCAN+rVV10 converged them, and any other method is a single point on those. This sort of step missed our check against measurements. Against 4 measured apparent activation energies, of silanes with silica's OH and of water with Al–CH₃, with zero-point terms added, r²SCAN+rVV10 was off by 0.27 eV on average (31% of their mean size), and too low in 2. On the same structures the error was 0.26 eV (30%) in HSE06-D3(BJ), 0.28 eV (33%) in rev-vdW-DF2, 0.48 eV (56%) in RPBE. Of 5 differences over 0.3 eV between those cases, r²SCAN+rVV10 had the right sign in 3, and was off by 0.45 eV (55%) on average. One reference was measured in supercritical CO₂, and one is our slope through two measured rates. No barrier of a metal precursor, or on a nitride, was checked. As a rough test of energies, one molecule's ligand exchanges in r²SCAN+rVV10 released this share of a whole cycle's measured heat, which includes the film's condensation: 72% for Al₂O₃. RPBE has no dispersion term, so can put a state that dispersion binds, as it does a large adsorbed molecule, far too high. The methods' agreement is therefore also counted without it. A value “on a cluster” is a hybrid's on the slab, corrected to the named method on a cluster that is cut from it, and so isn't independent of that hybrid's."], "members": [{"member": "Si(nPr)Cl₃", "note": "Its own record lists a doubt. Its first exchange was kept to paired silanols, and so may be at another site than that exchange's own record has. It lies at whichever site of one amorphous patch its own search chose, so a difference from another member can be that of their sites.", "r²SCAN+rVV10": 1.33, "CCSD(T) on a cluster": 1.53, "HSE06-D3(BJ)": 1.47, "rev-vdW-DF2": 1.28, "RPBE": 1.4, "ωB97M-V": 1.48}, {"member": "SiCl₄", "note": "Its first exchange was kept to paired silanols, and so may be at another site than that exchange's own record has. It lies at whichever site of one amorphous patch its own search chose, so a difference from another member can be that of their sites.", "r²SCAN+rVV10": 1.13, "CCSD(T) on a cluster": 1.32, "HSE06-D3(BJ)": 1.23, "rev-vdW-DF2": 1.08, "RPBE": 1.38, "ωB97M-V": 1.26}, {"member": "SiHCl₃", "note": "Its first exchange was kept to paired silanols, and so may be at another site than that exchange's own record has. It lies at whichever site of one amorphous patch its own search chose, so a difference from another member can be that of their sites.", "r²SCAN+rVV10": 1.07, "CCSD(T) on a cluster": 1.22, "HSE06-D3(BJ)": 1.13, "rev-vdW-DF2": 1.03, "RPBE": 1.18, "ωB97M-V": 1.16}, {"member": "SiMe₂Cl₂", "note": "Its first exchange was kept to paired silanols, and so may be at another site than that exchange's own record has. It lies at whichever site of one amorphous patch its own search chose, so a difference from another member can be that of their sites.", "r²SCAN+rVV10": 1.31, "CCSD(T) on a cluster": 1.38, "HSE06-D3(BJ)": 1.37, "rev-vdW-DF2": 1.25, "RPBE": 1.35, "ωB97M-V": 1.31}, {"member": "Si₂Cl₆", "note": "Its own record lists a doubt. Its step draws two distant sites together, and its energies may be far lower at a closer pair. Its first exchange was kept to paired silanols, and so may be at another site than that exchange's own record has. It lies at whichever site of one amorphous patch its own search chose, so a difference from another member can be that of their sites.", "r²SCAN+rVV10": 1.64, "CCSD(T) on a cluster": 1.78, "HSE06-D3(BJ)": 1.8, "rev-vdW-DF2": 1.6, "RPBE": 1.63, "ωB97M-V": 1.68}], "agreement": {"margin": 0.03, "all methods but CCSD(T) on a cluster and RPBE": {"on_each_member's_sign": {"agree": 5, "disagree": 0}, "on_each_pair's_order": {"agree": 9, "disagree": 0, "too_close_to_tell": 1}}, "all methods": {"on_each_member's_sign": {"agree": 5, "disagree": 0}, "on_each_pair's_order": {"agree": 7, "disagree": 0, "too_close_to_tell": 3}}, "HSE06-D3(BJ) against r²SCAN+rVV10": {"on_each_member's_sign": {"agree": 5, "disagree": 0}, "on_each_pair's_order": {"agree": 9, "disagree": 0, "too_close_to_tell": 1}, "mean_difference": 0.104, "mean_absolute_difference_as_percent_of_the_mean_size": 8.0, "mean_absolute_difference_in_changes_between_members_as_percent_of_their_mean_size": 20.9}, "rev-vdW-DF2 against r²SCAN+rVV10": {"on_each_member's_sign": {"agree": 5, "disagree": 0}, "on_each_pair's_order": {"agree": 9, "disagree": 0, "too_close_to_tell": 1}, "mean_difference": -0.048, "mean_absolute_difference_as_percent_of_the_mean_size": 3.7, "mean_absolute_difference_in_changes_between_members_as_percent_of_their_mean_size": 3.7}, "ωB97M-V against r²SCAN+rVV10": {"on_each_member's_sign": {"agree": 5, "disagree": 0}, "on_each_pair's_order": {"agree": 9, "disagree": 0, "too_close_to_tell": 1}, "mean_difference": 0.082, "mean_absolute_difference_as_percent_of_the_mean_size": 6.3, "mean_absolute_difference_in_changes_between_members_as_percent_of_their_mean_size": 29.1}, "CCSD(T) on a cluster against r²SCAN+rVV10": {"on_each_member's_sign": {"agree": 5, "disagree": 0}, "on_each_pair's_order": {"agree": 9, "disagree": 0, "too_close_to_tell": 1}, "mean_difference": 0.15, "mean_absolute_difference_as_percent_of_the_mean_size": 11.6, "mean_absolute_difference_in_changes_between_members_as_percent_of_their_mean_size": 23.1}, "RPBE against r²SCAN+rVV10": {"on_each_member's_sign": {"agree": 5, "disagree": 0}, "on_each_pair's_order": {"agree": 7, "disagree": 0, "too_close_to_tell": 3}, "mean_difference": 0.092, "mean_absolute_difference_as_percent_of_the_mean_size": 7.4, "mean_absolute_difference_in_changes_between_members_as_percent_of_their_mean_size": 44.0}}}, {"quantity": "the largest rise on the whole way from the reactants to the products, any desorption included, in eV", "methods_and_checks": ["Plane-wave PAW DFT on slabs in the DFT code, with no zero-point terms. A learned potential proposed the structures, r²SCAN+rVV10 converged them, and any other method is a single point on those. This sort of step missed our check against measurements. Against 4 measured apparent activation energies, of silanes with silica's OH and of water with Al–CH₃, with zero-point terms added, r²SCAN+rVV10 was off by 0.27 eV on average (31% of their mean size), and too low in 2. On the same structures the error was 0.26 eV (30%) in HSE06-D3(BJ), 0.28 eV (33%) in rev-vdW-DF2, 0.48 eV (56%) in RPBE. Of 5 differences over 0.3 eV between those cases, r²SCAN+rVV10 had the right sign in 3, and was off by 0.45 eV (55%) on average. One reference was measured in supercritical CO₂, and one is our slope through two measured rates. No barrier of a metal precursor, or on a nitride, was checked. As a rough test of energies, one molecule's ligand exchanges in r²SCAN+rVV10 released this share of a whole cycle's measured heat, which includes the film's condensation: 72% for Al₂O₃. RPBE has no dispersion term, so can put a state that dispersion binds, as it does a large adsorbed molecule, far too high. The methods' agreement is therefore also counted without it. A value “on a cluster” is a hybrid's on the slab, corrected to the named method on a cluster that is cut from it, and so isn't independent of that hybrid's."], "members": [{"member": "Si(nPr)Cl₃", "note": "Its own record lists a doubt. Its first exchange was kept to paired silanols, and so may be at another site than that exchange's own record has. It lies at whichever site of one amorphous patch its own search chose, so a difference from another member can be that of their sites.", "r²SCAN+rVV10": 1.33, "CCSD(T) on a cluster": 1.53, "HSE06-D3(BJ)": 1.47, "rev-vdW-DF2": 1.28, "RPBE": 1.4, "ωB97M-V": 1.48}, {"member": "SiCl₄", "note": "Its first exchange was kept to paired silanols, and so may be at another site than that exchange's own record has. It lies at whichever site of one amorphous patch its own search chose, so a difference from another member can be that of their sites.", "r²SCAN+rVV10": 1.13, "CCSD(T) on a cluster": 1.32, "HSE06-D3(BJ)": 1.23, "rev-vdW-DF2": 1.08, "RPBE": 1.38, "ωB97M-V": 1.26}, {"member": "SiHCl₃", "note": "Its first exchange was kept to paired silanols, and so may be at another site than that exchange's own record has. It lies at whichever site of one amorphous patch its own search chose, so a difference from another member can be that of their sites.", "r²SCAN+rVV10": 1.07, "CCSD(T) on a cluster": 1.22, "HSE06-D3(BJ)": 1.13, "rev-vdW-DF2": 1.03, "RPBE": 1.18, "ωB97M-V": 1.16}, {"member": "SiMe₂Cl₂", "note": "Its first exchange was kept to paired silanols, and so may be at another site than that exchange's own record has. It lies at whichever site of one amorphous patch its own search chose, so a difference from another member can be that of their sites.", "r²SCAN+rVV10": 1.31, "CCSD(T) on a cluster": 1.38, "HSE06-D3(BJ)": 1.37, "rev-vdW-DF2": 1.25, "RPBE": 1.35, "ωB97M-V": 1.31}, {"member": "Si₂Cl₆", "note": "Its own record lists a doubt. Its step draws two distant sites together, and its energies may be far lower at a closer pair. Its first exchange was kept to paired silanols, and so may be at another site than that exchange's own record has. It lies at whichever site of one amorphous patch its own search chose, so a difference from another member can be that of their sites.", "r²SCAN+rVV10": 1.64, "CCSD(T) on a cluster": 1.78, "HSE06-D3(BJ)": 1.8, "rev-vdW-DF2": 1.6, "RPBE": 1.63, "ωB97M-V": 1.68}], "agreement": {"margin": 0.03, "all methods but CCSD(T) on a cluster and RPBE": {"on_each_member's_sign": {"agree": 5, "disagree": 0}, "on_each_pair's_order": {"agree": 9, "disagree": 0, "too_close_to_tell": 1}}, "all methods": {"on_each_member's_sign": {"agree": 5, "disagree": 0}, "on_each_pair's_order": {"agree": 7, "disagree": 0, "too_close_to_tell": 3}}, "HSE06-D3(BJ) against r²SCAN+rVV10": {"on_each_member's_sign": {"agree": 5, "disagree": 0}, "on_each_pair's_order": {"agree": 9, "disagree": 0, "too_close_to_tell": 1}, "mean_difference": 0.104, "mean_absolute_difference_as_percent_of_the_mean_size": 8.0, "mean_absolute_difference_in_changes_between_members_as_percent_of_their_mean_size": 20.9}, "rev-vdW-DF2 against r²SCAN+rVV10": {"on_each_member's_sign": {"agree": 5, "disagree": 0}, "on_each_pair's_order": {"agree": 9, "disagree": 0, "too_close_to_tell": 1}, "mean_difference": -0.048, "mean_absolute_difference_as_percent_of_the_mean_size": 3.7, "mean_absolute_difference_in_changes_between_members_as_percent_of_their_mean_size": 3.7}, "ωB97M-V against r²SCAN+rVV10": {"on_each_member's_sign": {"agree": 5, "disagree": 0}, "on_each_pair's_order": {"agree": 9, "disagree": 0, "too_close_to_tell": 1}, "mean_difference": 0.082, "mean_absolute_difference_as_percent_of_the_mean_size": 6.3, "mean_absolute_difference_in_changes_between_members_as_percent_of_their_mean_size": 29.1}, "CCSD(T) on a cluster against r²SCAN+rVV10": {"on_each_member's_sign": {"agree": 5, "disagree": 0}, "on_each_pair's_order": {"agree": 9, "disagree": 0, "too_close_to_tell": 1}, "mean_difference": 0.15, "mean_absolute_difference_as_percent_of_the_mean_size": 11.6, "mean_absolute_difference_in_changes_between_members_as_percent_of_their_mean_size": 23.1}, "RPBE against r²SCAN+rVV10": {"on_each_member's_sign": {"agree": 5, "disagree": 0}, "on_each_pair's_order": {"agree": 7, "disagree": 0, "too_close_to_tell": 3}, "mean_difference": 0.092, "mean_absolute_difference_as_percent_of_the_mean_size": 7.4, "mean_absolute_difference_in_changes_between_members_as_percent_of_their_mean_size": 44.0}}}, {"quantity": "the reaction energy, in eV", "methods_and_checks": ["Plane-wave PAW DFT on slabs in the DFT code, with no zero-point terms. A learned potential proposed the structures, r²SCAN+rVV10 converged them, and any other method is a single point on those. This sort of step missed our check against measurements. Against 4 measured apparent activation energies, of silanes with silica's OH and of water with Al–CH₃, with zero-point terms added, r²SCAN+rVV10 was off by 0.27 eV on average (31% of their mean size), and too low in 2. On the same structures the error was 0.26 eV (30%) in HSE06-D3(BJ), 0.28 eV (33%) in rev-vdW-DF2, 0.48 eV (56%) in RPBE. Of 5 differences over 0.3 eV between those cases, r²SCAN+rVV10 had the right sign in 3, and was off by 0.45 eV (55%) on average. One reference was measured in supercritical CO₂, and one is our slope through two measured rates. No barrier of a metal precursor, or on a nitride, was checked. As a rough test of energies, one molecule's ligand exchanges in r²SCAN+rVV10 released this share of a whole cycle's measured heat, which includes the film's condensation: 72% for Al₂O₃. RPBE has no dispersion term, so can put a state that dispersion binds, as it does a large adsorbed molecule, far too high. The methods' agreement is therefore also counted without it. A value “on a cluster” is a hybrid's on the slab, corrected to the named method on a cluster that is cut from it, and so isn't independent of that hybrid's."], "members": [{"member": "Si(nPr)Cl₃", "note": "Its own record lists a doubt. Its first exchange was kept to paired silanols, and so may be at another site than that exchange's own record has. It lies at whichever site of one amorphous patch its own search chose, so a difference from another member can be that of their sites.", "r²SCAN+rVV10": 0.58, "CCSD(T) on a cluster": 0.48, "HSE06-D3(BJ)": 0.67, "rev-vdW-DF2": 0.56, "RPBE": 0.21, "ωB97M-V": 0.54}, {"member": "SiCl₄", "note": "Its first exchange was kept to paired silanols, and so may be at another site than that exchange's own record has. It lies at whichever site of one amorphous patch its own search chose, so a difference from another member can be that of their sites.", "r²SCAN+rVV10": 0.36, "CCSD(T) on a cluster": 0.26, "HSE06-D3(BJ)": 0.44, "rev-vdW-DF2": 0.35, "RPBE": 0.17, "ωB97M-V": 0.32}, {"member": "SiHCl₃", "note": "Its first exchange was kept to paired silanols, and so may be at another site than that exchange's own record has. It lies at whichever site of one amorphous patch its own search chose, so a difference from another member can be that of their sites.", "r²SCAN+rVV10": 0.32, "CCSD(T) on a cluster": 0.21, "HSE06-D3(BJ)": 0.38, "rev-vdW-DF2": 0.32, "RPBE": 0.14, "ωB97M-V": 0.26}, {"member": "SiMe₂Cl₂", "note": "Its first exchange was kept to paired silanols, and so may be at another site than that exchange's own record has. It lies at whichever site of one amorphous patch its own search chose, so a difference from another member can be that of their sites.", "r²SCAN+rVV10": 0.57, "CCSD(T) on a cluster": 0.46, "HSE06-D3(BJ)": 0.64, "rev-vdW-DF2": 0.55, "RPBE": 0.36, "ωB97M-V": 0.52}, {"member": "Si₂Cl₆", "note": "Its own record lists a doubt. Its step draws two distant sites together, and its energies may be far lower at a closer pair. In RPBE another of its products lies lower. Its first exchange was kept to paired silanols, and so may be at another site than that exchange's own record has. It lies at whichever site of one amorphous patch its own search chose, so a difference from another member can be that of their sites.", "r²SCAN+rVV10": 0.93, "HSE06-D3(BJ)": 0.97, "rev-vdW-DF2": 0.8, "RPBE": 0.38, "ωB97M-V": 0.87}], "agreement": {"margin": 0.03, "all methods but CCSD(T) on a cluster and RPBE": {"on_each_member's_sign": {"agree": 5, "disagree": 0}, "on_each_pair's_order": {"agree": 8, "disagree": 0, "too_close_to_tell": 2}}, "all methods": {"on_each_member's_sign": {"agree": 5, "disagree": 0}, "on_each_pair's_order": {"agree": 7, "disagree": 0, "too_close_to_tell": 3}}, "HSE06-D3(BJ) against r²SCAN+rVV10": {"on_each_member's_sign": {"agree": 5, "disagree": 0}, "on_each_pair's_order": {"agree": 9, "disagree": 0, "too_close_to_tell": 1}, "mean_difference": 0.068, "mean_absolute_difference_as_percent_of_the_mean_size": 12.3, "mean_absolute_difference_in_changes_between_members_as_percent_of_their_mean_size": 8.3}, "rev-vdW-DF2 against r²SCAN+rVV10": {"on_each_member's_sign": {"agree": 5, "disagree": 0}, "on_each_pair's_order": {"agree": 8, "disagree": 0, "too_close_to_tell": 2}, "mean_difference": -0.036, "mean_absolute_difference_as_percent_of_the_mean_size": 6.5, "mean_absolute_difference_in_changes_between_members_as_percent_of_their_mean_size": 18.7}, "ωB97M-V against r²SCAN+rVV10": {"on_each_member's_sign": {"agree": 5, "disagree": 0}, "on_each_pair's_order": {"agree": 9, "disagree": 0, "too_close_to_tell": 1}, "mean_difference": -0.05, "mean_absolute_difference_as_percent_of_the_mean_size": 9.1, "mean_absolute_difference_in_changes_between_members_as_percent_of_their_mean_size": 4.2}, "RPBE against r²SCAN+rVV10": {"on_each_member's_sign": {"agree": 5, "disagree": 0}, "on_each_pair's_order": {"agree": 7, "disagree": 0, "too_close_to_tell": 3}, "mean_difference": -0.3, "mean_absolute_difference_as_percent_of_the_mean_size": 54.3, "mean_absolute_difference_in_changes_between_members_as_percent_of_their_mean_size": 63.9}, "CCSD(T) on a cluster against r²SCAN+rVV10": {"on_each_member's_sign": {"agree": 4, "disagree": 0}, "on_each_pair's_order": {"agree": 5, "disagree": 0, "too_close_to_tell": 1}, "mean_difference": -0.105, "mean_absolute_difference_as_percent_of_the_mean_size": 23.0, "mean_absolute_difference_in_changes_between_members_as_percent_of_their_mean_size": 4.0}}}]}